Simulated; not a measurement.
{"formula": "Sc3AgC", "space_group": "Imma", "property": "plasma frequency and Fermi velocity", "method": {"name": "r²SCAN", "program": "The DFT code and BoltzTraP2 26.3.1", "known_error": "In our tests on 28 metals, its plasma frequencies missed the measured ones by 13% in the median and were mostly too high, most of all in the magnets Fe and FeSn, at 1.7 and 2.6 times the measured."}, "notes": ["BoltzTraP2 interpolated the bands from 1331 irreducible k-points. The sums over the Fermi surface are at 300 K, without spin–orbit coupling. The plasma frequency is Drude's, unscreened. All electrons are taken to have one mean free path λ, which isn't calculated. Correlations that make electrons heavier are left out."], "values": {"plasma_frequency_eV": 2.23, "rms_fermi_velocity_1e5_m_per_s": 1.9, "resistivity_times_mean_free_path_1e-16_ohm_m2": 23.7, "lowest_plasma_frequency_eV": 1.8, "highest_plasma_frequency_eV": 2.63, "resistivity_times_mean_free_path_along_best_axis_1e-16_ohm_m2": 17.9, "resistivity_times_mean_free_path_along_worst_axis_1e-16_ohm_m2": 34.9}, "structure": {"cell": {"a": 6.441, "b": 8.884, "c": 6.371}, "sites": [["Sc", "4e", 0, 0.25, 0.0696], ["Sc", "8g", 0.25, 0.536, 0.25], ["Ag", "4e", 0, 0.25, 0.5063], ["C", "4a", 0, 0, 0]], "relaxed_in": "r²SCAN", "starting_structure": "a calculated one from the Open Quantum Materials Database"}, "ground_state": {"method": "r²SCAN", "program": "dft", "energy_above_hull_meV_per_atom": 0, "magnetic_order": "none"}, "notes_on_the_results": {"notes": ["The plasma frequency is 2.63 eV along a, 2.17 along b and 1.80 along c, with a root mean square of 2.23. On their own k-mesh, these sums have 0.95 states per eV and atom at the Fermi level.", "The resistivity times λ is 17.9 × 10⁻¹⁶ Ω m² along a, 23.7 along b and 34.9 along c, with a harmonic mean of 23.7."]}, "run_times": {"this_property": ["r²SCAN single point with band energies (10 atoms, 6×6×6 k-mesh, bands at 77 k-points): 24 s on 4 vCPUs (AMD EPYC).", "r²SCAN single point with band energies, 6 runs (10 atoms, 6×6×6 k-mesh): from 12 s (bands at 188 k-points) to 32 s (bands at 1,331 k-points) on 16 vCPUs (AMD EPYC), summing to 1.8 min.", "BoltzTraP2, band interpolation and Boltzmann transport, 4 runs (10 atoms, 6 bands): from 4 s (77 irreducible k-points) to 12 s (1,331 irreducible k-points) on 4 vCPUs (AMD EPYC), summing to 25 s.", "Together these used 33 vCPU-minutes."]}}